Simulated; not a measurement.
{"formula": "InTaVO6", "space_group": "C2/c", "property": "a calculation that gave no result", "of": {"calculation": "magnetocrystalline anisotropy", "settings": {"functional": "r2SCAN", "self-consistent": false}}, "method": {"name": "magnetocrystalline anisotropy, for the crystal as relaxed in r²SCAN+U (U = 1 eV on V)", "program": "dft"}, "notes": ["The remaining notes are on the crystal's structure and ground state.", "r²SCAN+U can choose the wrong magnetic order, or give one to a crystal that really has none.", "A U can give moments to a compound with one d electron that really has none, as it does the metal SrVO₃, and VO₂, whose ions really pair.", "With a U, an order of the d orbitals can distort a crystal far more than it really does."], "structure": {"cell": {"a": 5.05, "b": 8.907, "c": 9.199, "beta": 90.53}, "sites": [["In", "4a", 0, 0, 0], ["Ta", "4e", 0, 0.3387, 0.25], ["V", "4e", 0, 0.6657, 0.25], ["O", "8f", 0.1472, 0.4976, 0.6336], ["O", "8f", 0.1728, 0.1757, 0.6338], ["O", "8f", 0.1885, 0.1759, 0.1384]], "relaxed_in": "r²SCAN+U (U = 1 eV on V)", "starting_structure": "a calculated one from the Alexandria database"}, "ground_state": {"method": "r²SCAN+U", "program": "dft", "energy_above_hull_meV_per_atom": 55, "magnetic_order": "ferromagnetic"}, "notes_on_the_results": {"notes": ["The anisotropy is not settled, since second variation couldn't be solved, and self-consistent runs alone aren't made for an order of so low a symmetry. The finest k-mesh has 75 points, with a smearing of 0.05 eV.", "The remaining notes are on the crystal's structure and ground state.", "The crystal's relaxation began in space group P-31c with 18 atoms in the primitive cell, and didn't keep that symmetry."]}, "run_times": {"this_calculation": ["r²SCAN single point with force-theorem magnetic anisotropy, stopped by an error (18 atoms, 48 k-points, spin-polarised): 28 s on 16 vCPUs (AMD EPYC).", "r²SCAN single point (18 atoms, 48 k-points, spin-polarised): 37 s on 4 vCPUs (AMD EPYC).", "r²SCAN single point (18 atoms, 75 k-points, spin-polarised): 20 s on 16 vCPUs (AMD EPYC).", "pymatgen, Ewald sums of magnetic dipoles: 1 s on 4 vCPUs (Intel Xeon).", "Together these used 15 vCPU-minutes."]}}